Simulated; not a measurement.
{"subject": "A step of wet etching: the Hf–O bond of Hf(OH)₃–OHf(OH)₃, attacked in water by water, helped by NH₃, with 3 further water molecules", "context": "The cluster is a free molecule that stands for one site of HfO₂, with no lattice to hold it. A metal starts with at most four neighbours here, fewer than it has in many solids, and so may react far more easily than its film. Its levels include its uptake of water, which is taken to be fast, so they aren't like for like with a nonmetal's. It can take up only the case's own few waters, which it shares with any second metal, so it may still have too few. The etchant is met in ammonia and the SC-1 clean. Clusters and etchants are crossed systematically, so this needn't be a workable etch, and one step's rate isn't a film's etch rate.", "cluster_smiles": "[OH][Hf]([OH])([OH])[O:2][Hf:1]([OH])([OH])[OH]", "etchant_smiles": "[OH2:3].N", "numbered_atoms": "1 is the centre, 2 leaves it, and 3 or an atom like it attacks. Protons on N, O, S and halogens are free to move, so the names are of the starting forms.", "total_charge": 0, "method": {"search": "A learned potential (OrbMol-v2), with a correction for the solvent that we fitted to DFT, searched at random for the complexes, intermediates and saddles, with protons passing directly or by way of the other molecules. It kept only paths on which the named etchant breaks the named bond, though a water may bind the centre too, and which leave the cluster's other bonds whole. So an attack by another of the molecules, on another bond or on a capping group may be faster. It also left out structures with a further bridge to a metal, which can be much lower. Most of that search ran on a quicker network that we taught to copy the potential, which then refined the lowest. A second search tried more of the waters on each metal, and other ways of sharing them and their protons, at the minima and saddles of the likelier paths, and a third did so again at those that then seemed to decide the barrier. DFT converged those that seemed clearly lower, and ωB97M-V chose among them. B3LYP-D4 binds each of a metal's ligands about 10 kJ/mol more weakly than ωB97M-V. That, and its liking for H₃O⁺, were then allowed for in choosing those forms, the paths and the side wells. All structures are closed shells, so no path by way of radicals, or of the solid's own electrons and holes, was searched.", "structures_and_vibrations": "B3LYP-D4 in PySCF, in a C-PCM continuum of water with SMD's radii (but at least 2 Å for metals), then converged the lowest candidates, followed each saddle downhill to both its ends by relaxations in short steps, and gave the vibrations, by differences of its forces. Its basis is def2-SVP on H to F, and def2-TZVP on heavier atoms without the main groups' f functions, with diffuse functions on N, chalcogens and halogens. Every structure, vibration and energy here is from DFT or beyond. ", "energies": "Final energies are single points by PySCF, in the def2-TZVPD basis with density fitting, in SMD's continuum of water at 25 °C, with SMD18's radii for Br and I and at least 2 Å for each metal. Elements past Kr have def2's scalar-relativistic core potentials, and there is no other relativity, no spin–orbit coupling and no counterpoise correction. The second continuum is C-PCM, with 1.2 times the van der Waals radii (1.32 Å for H, and at least 2.4 Å for metals) and no surface tensions. The values in a vacuum are on the same structures. There most ions with two or more negative charges don't bind their last electrons, which only the basis holds in. CCSD(T) is a composite estimate of its basis limit in a vacuum, with ωB97M-V's solvation energy added: Hartree–Fock in quadruple zeta, MP2's correlation extrapolated from triple and quadruple zeta (both by PySCF), and Psi4's DLPNO-CCSD(T) less its local MP2 in triple zeta, with its normal cut-offs, but for a tight one on pairs and looser ones on triples. The bases are jun-cc-pV(n+d)Z for H, B to F and Al to Cl, cc-pwCVnZ for the d block, and aug-cc-pwCVnZ less its highest diffuse shell for the heavier p block, with core potentials from Cu on. The d block's outer cores and the heavier p block's d shells are correlated, and other cores are frozen. On 14 small reactions of ours, the local approximation was 0.014 eV (0.6% of their mean size) from canonical CCSD(T) on average, and at most 0.04 eV (3%), and bound every complex a little too weakly.", "charges_and_bond_orders": "Charges, Wiberg's bond orders (both in intrinsic atomic orbitals) and frontier levels are ωB97M-V's in SMD. Atoms are numbered by their lines in that point's own structure, and angles are in degrees.", "free_energies": "A free energy adds to each method's energy the zero-point and thermal terms of a rigid rotor and harmonic oscillator, with Grimme's free-rotor entropy for soft modes, at 1 mol/L. Each state is the lowest arrangement that was found for it, with no symmetry number or entropy of conformers, so values are for one bond. Changes of conformer and of hydrogen bonds, the moves of protons away from an intermediate's centre or within the reactants' and products' complexes, and a metal's uptake of water are all taken to be fast.", "barriers_and_rates": "The barrier is the largest rise in free energy along the path, from the separate reactants, their complex, or any intermediate that is reached before that rise's top. B3LYP-D4, with estimated thermal terms, judges which minima off the path are so reached. But where such a minimum seemed deep enough to raise the barrier, and its way in lay within about 30 kJ/mol of that top, ωB97M-V at 25 °C settles it for all methods. Every method's barrier is along the path that is lowest by ωB97M-V, which needn't be its own lowest. Rates are Eyring's, with no tunnelling or recrossing. The continuum is that of pure water at 25 °C at every temperature, which is a rough stand-in for a hot or concentrated bath, and its own entropy is counted in the energy. Bringing molecules together costs a gas's entropy here, so a barrier from the separate reactants probably grows too fast with temperature, by roughly 15 kJ/mol in 100 K, and these rates give no reliable activation energy."}, "known_errors": "These calculations missed their check against measurements, in every method. On 31 measured rates of molecules in water, ωB97M-V's barriers are 13 kJ/mol (17%) off on average, which is over a hundredfold in rate. It orders 49 of 53 clearly different pairs of molecules' rates rightly, but its differences are about as far off as the measured ones are large. Against 19 etch rates of Si, Ge and their compounds, each taken as one site's barrier, it's 27 kJ/mol (30%) off, and orders only 16 of 21 clear pairs rightly, so it doesn't predict selectivities. Its 22 activation energies are 30 kJ/mol (51%) too low on average. No molecule tested an oxidation, fluoride's attack on Si, or any bond of Si or Ge but Si–O, and nothing tested HfO₂, ZrO₂, a low-k film or any III–V compound but AlN. For metals, ωB97M-V's barriers are 15 kJ/mol (29%) too low on average for eight exchanges on dissolved Al and Ga. Against nine etch rates of metals' oxides they are 44 (54%) too low, and order only 8 of 14 clear pairs rightly. Water's own path also runs in such a bath, so a barrier above water's doesn't mean that this etchant slows the step. In our own tests, three new searches in place of the one, with an earlier and less thorough way of following them up, moved 102 barriers by 4 kJ/mol (6%) on average, 13 of them by over 10, and by at most 26. Converging and vibrating the structures again in a triple-zeta basis on every atom moved 21 smaller cases' barriers by 1.2 kJ/mol (1.4%) on average, and by at most 4. The forces leave out the grid's response. Adding it, on a finer grid, moved 34 structures' free energies by 0.3 kJ/mol on average (0.4% of a typical barrier), and by at most 3.", "separate_reactants": {"about": "The zero of every level is the cluster alone at 1 mol/L, and the etchant together with its waters at 1 mol/L, each in the continuum. Its metal has taken up no more water there, so the other levels include any that it then binds.", "cluster": {"centre": "Hf6", "centre's_charge": 1.86, "centre's_neighbours": [{"atoms": "Hf6–O5", "group": "O(Hf), which leaves", "length_ang": 1.968, "bond_order": 0.92, "charge": -0.86, "hydrogen_bonds_accepted": 0}, {"atoms": "Hf6–O7", "group": "OH", "length_ang": 1.984, "bond_order": 0.88, "charge": -0.87, "hydrogen_bonds_accepted": 0, "angle_from_the_leaving_atom": 113}, {"atoms": "Hf6–O8", "group": "OH", "length_ang": 2.009, "bond_order": 0.8, "charge": -0.87, "hydrogen_bonds_accepted": 1, "angle_from_the_leaving_atom": 103}, {"atoms": "Hf6–O9", "group": "OH", "length_ang": 1.998, "bond_order": 0.85, "charge": -0.88, "hydrogen_bonds_accepted": 0, "angle_from_the_leaving_atom": 109}], "highest_filled_eV": -10.87, "lowest_empty_eV": 0.514}, "etchant_with_its_waters": {"molecules": "NH₃ + 4 H₂O", "highest_filled_eV": -10.638, "imaginary_modes_counted_as_real_per_cm": ["34i"]}}, "mechanism": "hydrolysis, in which the metal's uptake of water isn't counted as a step of its own", "lowest_path_found": [{"point": "the reactants' complex", "molecules": "Hf₂H₁₃O₁₁⁻ + NH₄⁺", "free_energy_at_25_C_kJ_per_mol": {"ωB97M-V": -129.0, "PBE0-D3(BJ)": -100.9, "r²SCAN-D4": -123.5, "LC-ωPBE-D3(BJ)": -129.1, "ωB97M-V in C-PCM": -178.7}, "energy_without_thermal_terms_by_ωB97M-V_kJ_per_mol": -208.3, "centre": "Hf6", "centre's_charge": 1.71, "centre's_neighbours": [{"atoms": "Hf6–O5", "group": "OH(Hf), which leaves", "length_ang": 2.185, "bond_order": 0.46, "charge": -0.82, "hydrogen_bonds_accepted": 0}, {"atoms": "Hf6–O7", "group": "OH₂", "length_ang": 2.305, "bond_order": 0.32, "charge": -0.74, "hydrogen_bonds_accepted": 0, "angle_from_the_leaving_atom": 83}, {"atoms": "Hf6–O9", "group": "OH", "length_ang": 2.109, "bond_order": 0.61, "charge": -0.86, "hydrogen_bonds_accepted": 1, "angle_from_the_leaving_atom": 83}, {"atoms": "Hf6–O12", "group": "OH", "length_ang": 2.027, "bond_order": 0.81, "charge": -0.89, "hydrogen_bonds_accepted": 0, "angle_from_the_leaving_atom": 96}, {"atoms": "Hf6–O13", "group": "OH", "length_ang": 2.096, "bond_order": 0.63, "charge": -0.89, "hydrogen_bonds_accepted": 1, "angle_from_the_leaving_atom": 83}, {"atoms": "Hf6–O14", "group": "OH", "length_ang": 2.036, "bond_order": 0.8, "charge": -0.89, "hydrogen_bonds_accepted": 0, "angle_from_the_leaving_atom": 168}], "imaginary_modes_counted_as_real_per_cm": ["47i"]}, {"point": "saddle 1", "what": "Between the two ends of its descents, Hf6–O5 breaks.", "unstable_mode_per_cm": "98i", "that_mode_mostly_changes": ["O5–Hf6"], "free_energy_at_25_C_kJ_per_mol": {"ωB97M-V": -70.2, "PBE0-D3(BJ)": -48.4, "r²SCAN-D4": -69.9, "LC-ωPBE-D3(BJ)": -70.2, "ωB97M-V in C-PCM": -115.9}, "energy_without_thermal_terms_by_ωB97M-V_kJ_per_mol": -149.7, "centre": "Hf6", "centre's_charge": 1.77, "centre's_neighbours": [{"atoms": "Hf6–O5", "group": "OH(Hf), which leaves", "length_ang": 3.063, "bond_order": 0.07, "charge": -0.86, "hydrogen_bonds_accepted": 1}, {"atoms": "Hf6–O7", "group": "OH", "length_ang": 2.084, "bond_order": 0.63, "charge": -0.86, "hydrogen_bonds_accepted": 1, "angle_from_the_leaving_atom": 76}, {"atoms": "Hf6–O9", "group": "OH", "length_ang": 2.102, "bond_order": 0.61, "charge": -0.86, "hydrogen_bonds_accepted": 1, "angle_from_the_leaving_atom": 80}, {"atoms": "Hf6–O12", "group": "OH", "length_ang": 2.062, "bond_order": 0.69, "charge": -0.91, "hydrogen_bonds_accepted": 1, "angle_from_the_leaving_atom": 63}, {"atoms": "Hf6–O13", "group": "OH", "length_ang": 2.085, "bond_order": 0.66, "charge": -0.9, "hydrogen_bonds_accepted": 1, "angle_from_the_leaving_atom": 88}, {"atoms": "Hf6–O14", "group": "OH", "length_ang": 2.001, "bond_order": 0.87, "charge": -0.86, "hydrogen_bonds_accepted": 0, "angle_from_the_leaving_atom": 170}]}, {"point": "the products' complex", "molecules": "HfH₈O₆ + HfH₅O₅⁻ + NH₄⁺", "free_energy_at_25_C_kJ_per_mol": {"ωB97M-V": -73.1, "PBE0-D3(BJ)": -55.2, "r²SCAN-D4": -75.1, "LC-ωPBE-D3(BJ)": -74.1, "ωB97M-V in C-PCM": -109.3}, "energy_without_thermal_terms_by_ωB97M-V_kJ_per_mol": -155.1, "centre": "Hf6", "centre's_charge": 1.8, "centre's_neighbours": [{"atoms": "Hf6–O5", "group": "OH(Hf), which leaves", "length_ang": 3.618, "bond_order": 0, "charge": -0.88, "hydrogen_bonds_accepted": 1}, {"atoms": "Hf6–O7", "group": "OH", "length_ang": 2.075, "bond_order": 0.65, "charge": -0.86, "hydrogen_bonds_accepted": 1}, {"atoms": "Hf6–O9", "group": "OH", "length_ang": 2.102, "bond_order": 0.62, "charge": -0.86, "hydrogen_bonds_accepted": 1}, {"atoms": "Hf6–O12", "group": "OH", "length_ang": 2.05, "bond_order": 0.71, "charge": -0.89, "hydrogen_bonds_accepted": 1}, {"atoms": "Hf6–O13", "group": "OH", "length_ang": 2.005, "bond_order": 0.86, "charge": -0.87, "hydrogen_bonds_accepted": 0}, {"atoms": "Hf6–O14", "group": "OH", "length_ang": 2.085, "bond_order": 0.66, "charge": -0.89, "hydrogen_bonds_accepted": 1}]}], "barrier": {"at_25_C_kJ_per_mol": {"ωB97M-V": 58.7, "PBE0-D3(BJ)": 52.5, "r²SCAN-D4": 53.6, "LC-ωPBE-D3(BJ)": 58.8, "ωB97M-V in C-PCM": 69.4}, "range_over_the_methods_kJ_per_mol": 16.9, "that_range_as_percent_of_ωB97M-V's_barrier": 29, "by_ωB97M-V_it_runs": "from the reactants' complex to saddle 1", "its_parts_by_ωB97M-V_kJ_per_mol": {"energy_in_a_vacuum": 62.0, "the_continuum": -3.4, "zero_point_energy": -1.1, "thermal_enthalpy": -1.7, "minus_T_times_entropy": 2.9}, "the_same_rise_by_the_structures'_B3LYP-D4_kJ_per_mol": 46.6}, "rates": [{"celsius": 25, "barrier_by_ωB97M-V_kJ_per_mol": 58.7, "log10_of_the_rate_per_second_with_1_mol_per_L_of_etchant": {"ωB97M-V": 2.5, "PBE0-D3(BJ)": 3.6, "r²SCAN-D4": 3.4, "LC-ωPBE-D3(BJ)": 2.5, "ωB97M-V in C-PCM": 0.6}}, {"celsius": 80, "barrier_by_ωB97M-V_kJ_per_mol": 59.3, "log10_of_the_rate_per_second_with_1_mol_per_L_of_etchant": {"ωB97M-V": 4.1, "PBE0-D3(BJ)": 5.0, "r²SCAN-D4": 4.9, "LC-ωPBE-D3(BJ)": 4.1, "ωB97M-V in C-PCM": 2.5}}], "net_reaction": {"about": "That bond's reaction with the neutral reagent, between separate molecules in the continuum with no explicit water, each at 1 mol/L but for water, which is pure. Against eight measured equilibria, ωB97M-V's net reactions are 28 kJ/mol (109%) too favourable for the four in which HF replaces a borate's OH, and 6 (47%) off on average for the rest.", "smiles": "O + [OH][Hf]([OH])([OH])[O][Hf]([OH])([OH])[OH] >> [OH][Hf]([OH])([OH])[OH] + [OH][Hf]([OH])([OH])[OH]", "free_energy_at_25_C_kJ_per_mol": {"ωB97M-V": 4.7, "PBE0-D3(BJ)": 6.4, "r²SCAN-D4": 6.4, "LC-ωPBE-D3(BJ)": 4.1, "CCSD(T)": 12.6, "ωB97M-V in C-PCM": 1.8}, "energy_without_thermal_terms_by_ωB97M-V_kJ_per_mol": 36.6}, "starts_in_the_search": 11039, "series": ["M(OH)₃–OM(OH)₃, in which what changes is the element M", "Hf(OH)₃ bound to a metal through O, in which what changes is the group that leaves", "Hf(OH)₃–OHf(OH)₃ with each etchant"], "structures_ang": {"the separate cluster": ["O -1.800 1.002 2.934", "Hf -0.548 -0.175 1.911", "O -1.511 -1.560 0.855", "O 0.728 -0.978 3.224", "O 0.408 0.819 0.498", "Hf 0.603 0.547 -1.441", "O 2.437 0.015 -1.981", "O -0.698 -0.933 -1.832", "O 0.066 2.229 -2.377", "H -2.575 1.449 2.565", "H -1.360 -1.530 -0.115", "H 1.362 -1.684 3.034", "H 3.184 -0.222 -1.414", "H -0.691 -1.492 -2.621", "H 0.396 2.512 -3.241"], "the reactants' complex": ["O 0.351 -2.260 -3.355", "Hf -0.266 -1.053 -1.836", "O 0.720 0.845 -2.659", "O -1.129 -2.498 -0.645", "O -0.861 0.315 -0.224", "Hf 0.038 1.803 1.100", "O 1.779 0.292 1.162", "O 1.624 -1.185 -0.907", "O 0.986 2.424 -0.678", "O -1.914 -0.454 -2.907", "N -0.607 -2.073 2.042", "O -1.481 3.138 0.971", "O -0.810 0.601 2.594", "O 1.193 2.912 2.356", "H -0.133 -2.388 -4.182", "H 0.869 1.530 -1.901", "H -1.098 -3.428 -0.910", "H 1.831 -0.261 1.955", "H 2.417 -1.011 -1.433", "H 1.837 2.882 -0.637", "H -1.239 -2.624 2.631", "H -2.289 0.437 -2.886", "H 1.757 -0.344 0.353", "H 0.355 -2.371 2.233", "H -0.825 -2.250 1.024", "H -1.782 0.149 0.031", "H -0.704 -1.041 2.275", "H 0.199 1.299 -3.339", "H -0.637 0.816 3.521", "H -2.241 3.154 1.567", "H 2.062 2.645 2.683"], "saddle 1": ["O 0.280 -1.950 -3.522", "Hf -0.626 -1.483 -1.746", "O -0.542 0.680 -2.506", "O -0.593 -3.319 -0.882", "O -0.975 -0.537 0.067", "Hf 0.348 1.991 1.179", "O 1.943 0.743 0.686", "O 1.530 -1.056 -1.101", "O 0.295 2.468 -0.868", "O -2.536 -1.595 -2.425", "N 0.047 -1.602 2.330", "O -1.714 1.955 1.160", "O 0.390 1.054 3.041", "O 0.952 3.803 1.777", "H 1.148 -1.669 -3.838", "H -0.119 0.826 -3.365", "H -0.203 -4.106 -1.284", "H 2.418 0.318 1.414", "H 2.202 -0.960 -1.792", "H -0.147 3.292 -1.120", "H 0.912 -2.122 2.162", "H -2.971 -0.889 -2.921", "H 1.712 -0.336 -0.399", "H 0.255 -0.689 2.808", "H -0.404 -1.323 1.409", "H -1.572 0.199 0.292", "H -0.588 -2.173 2.896", "H -0.196 1.406 -1.870", "H -0.241 1.311 3.728", "H -2.178 1.769 1.989", "H 1.173 3.993 2.699"], "the products' complex": ["O 0.129 0.832 3.879", "Hf 0.028 -0.576 2.388", "O 1.859 0.563 1.578", "O -1.758 -1.408 2.889", "O 0.170 -1.472 0.541", "Hf 0.721 0.826 -2.198", "O -0.981 1.563 -1.267", "O -1.159 1.031 1.254", "O 1.775 1.822 -0.677", "O 1.177 -1.916 3.400", "N -1.991 -1.620 -1.087", "O 1.815 -0.826 -1.672", "O 1.454 1.886 -3.734", "O -0.614 -0.426 -3.197", "H 0.605 1.672 3.867", "H 2.294 1.155 2.211", "H -2.608 -1.022 2.638", "H -1.830 1.399 -1.701", "H -1.092 1.236 0.259", "H 1.550 2.746 -0.498", "H -1.207 -1.615 -0.365", "H 1.468 -2.745 2.996", "H -1.293 1.876 1.708", "H -1.588 -1.216 -1.972", "H -2.328 -2.573 -1.251", "H 0.834 -1.305 -0.160", "H -2.771 -1.040 -0.764", "H 1.826 1.067 0.689", "H 1.062 1.869 -4.618", "H 2.712 -0.687 -1.337", "H -0.260 -1.095 -3.801"]}, "run_times": ["search by a learned potential (OrbMol-v2) plus a model of solvation (31 atoms): 694 s on 32 vCPUs (AMD EPYC).", "convergence of saddles, with the descents to their ends, by B3LYP-D4 in C-PCM water, in PySCF (31 atoms): 1,338 s on 16 vCPUs (Intel Xeon).", "relaxation of the lowest candidates by B3LYP-D4 in C-PCM water, in PySCF, 2 runs (31 atoms): 642 to 791 s each on 16 vCPUs (AMD EPYC, Intel Xeon).", "search by a learned potential (OrbMol-v2) plus a model of solvation, 5 runs (15 to 31 atoms): 150 to 981 s each on 16 vCPUs (AMD EPYC, Intel Xeon).", "vibrations by B3LYP-D4 in C-PCM water, in PySCF, 3 runs (31 atoms): 1,181 to 1,227 s each on 32 vCPUs (AMD EPYC, Intel Xeon).", "def2-TZVPD single points in PySCF, in four functionals in SMD water, and in ωB97M-V also in C-PCM and a vacuum, 3 runs (31 atoms): 1,286 to 1,305 s each on 8 vCPUs (AMD EPYC).", "relaxation of the lowest candidates by B3LYP-D4 in C-PCM water, in PySCF (15 atoms): 427 s on 8 vCPUs (AMD EPYC).", "vibrations by B3LYP-D4 in C-PCM water, in PySCF (15 atoms): 311 s on 16 vCPUs (AMD EPYC).", "relaxation of the lowest candidates by B3LYP-D4 in C-PCM water, in PySCF, 7 runs (3 to 16 atoms): 17 to 189 s each on 4 vCPUs (AMD EPYC).", "vibrations by B3LYP-D4 in C-PCM water, in PySCF, 4 runs (3 to 16 atoms): 7 to 268 s each on 4 vCPUs (AMD EPYC).", "def2-TZVPD single points in PySCF, in four functionals in SMD water, and in ωB97M-V also in C-PCM and a vacuum, 5 runs (3 to 16 atoms): 18 to 422 s each on 4 vCPUs (AMD EPYC).", "search by a learned potential (OrbMol-v2) plus a model of solvation, 2 runs (3 to 9 atoms): 10 to 290 s each on 4 vCPUs (AMD EPYC)."]}